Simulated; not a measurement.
{"formula": "Na2MgCrF7", "space_group": "Imma", "property": "refractive index and optical absorption", "method": {"name": "r²SCAN+U by independent particles, moved to HSE06's gap, without excitons, local fields, phonons or spin–orbit coupling", "program": "dft", "known_error": "We have no test on magnets, and in our tests on 54 other crystals with direct gaps over 1.2 eV, it missed the refractive index measured below the gap by 3% on average."}, "notes": ["In a magnet one shift for all transitions is crude, and those within an ion's own shell, which colour many such crystals, are missing.", "The onsets share the error of HSE06's gap. In our tests on 44 magnetic insulators of 3d metals, HSE06 missed the measured gap, mostly an edge of absorption, by 0.7 eV on average, and was usually too wide.", "Coordinates of k are in the reciprocal axes of the conventional cell.", "The remaining notes are on the crystal's structure and ground state.", "In our tests on five chlorides and bromides, the gap in r²SCAN with a U was up to 1.5 eV too narrow. We have tested no fluoride, whose gap may be several eV too narrow.", "r²SCAN+U can choose the wrong magnetic order, or give one to a crystal that really has none."], "caution": "Some of these results are doubtful; see the notes after them.", "structure": {"cell": {"a": 7.144, "b": 10.188, "c": 7.385}, "sites": [["Na", "4a", 0, 0, 0], ["Na", "4c", 0.25, 0.25, 0.25], ["Mg", "4d", 0.25, 0.25, 0.75], ["Cr", "4b", 0, 0, 0.5], ["F", "4e", 0, 0.25, 0.8461], ["F", "8h", 0, 0.0914, 0.2708], ["F", "16j", 0.1984, 0.1159, 0.5648]], "relaxed_in": "r²SCAN+U (U = 1 eV on Cr)", "starting_structure": "a calculated one from the Materials Project"}, "values": {"refractive_index_at_long_wavelengths": 1.41, "electronic_permittivity": 2.0, "refractive_index_at_589_nm": 1.42, "refractive_index_at_589_nm_by_polarisation": {"along a": 1.43, "along b": 1.42, "along c": 1.42}, "birefringence_at_long_wavelengths": 0.009, "birefringence_at_589_nm": 0.01, "abbe_number": 80, "onset_of_direct_absorption_at_1_per_μm_eV": 8.05, "onset_above_band_gap_eV": 2.12, "onset_of_direct_absorption_at_10_per_μm_eV": 8.21, "direct_absorption_at_589_nm_per_μm": 0, "efficiency_of_an_ideal_solar_cell_0.5_μm_thick_by_direct_absorption_percent": 0.0}, "ground_state": {"method": "r²SCAN+U", "program": "dft", "energy_above_hull_meV_per_atom": 0, "magnetic_order": "ferromagnetic", "kind_of_order_is_decided_in_this_method": false}, "notes_on_the_results": {"notes": ["Every transition is moved up by 1.77 eV, which makes the least direct gap 5.95 eV, as in HSE06. The band gap in HSE06 is 5.93 eV, and without phonons nothing is absorbed between the two.", "The transition across r²SCAN+U's least direct gap, at the zone-boundary point k = (0.5, 0, 0.5), is forbidden or nearly so: its Kane energy 2|p|²/m is under 0.01 eV. No transition at that point up to 3.0 eV higher has a mean Kane energy of 1 eV.", "Direct absorption that is under 1 per μm, but can still matter in a thick piece, begins at the least direct gap of 5.95 eV.", "Some polarisation reaches 1 per μm at 6.19 eV, but from 6.23 to 8.02 eV none does, and only at 8.14 eV do they all. By axis, it is first reached at 8.11 eV along a, 8.03 eV along b and 6.19 eV along c. In between, the strongest absorption falls back to 0.00 per μm, at 6.60 eV.", "Up to 13 eV, the mean ε₂, smoothed by 0.1 eV, has peaks of 2.2 at 10.4 eV and 1.2 at 11.9 eV.", "A weaker band lies below the main absorption, and the onset at 1 per μm may be either's.", "The remaining notes are on the crystal's structure and ground state.", "The magnetic order is undecided, since the lowest states are too close to rank with confidence.", "The gap depends on the order: in r²SCAN+U and on the same k-points, another state, with opposed spins and no net moment, has a gap that is 0.20 eV wider."]}, "run_times": {"this_property": ["HSE06 single point with band energies (22 atoms, 3×3×3 k-mesh, bands at 6 k-points, spin-polarised): 44 s on 16 vCPUs (AMD EPYC).", "r²SCAN+U single point with independent-particle optics (22 atoms, 144 k-points, 72-point k-mesh for the optics, 165 bands, k·p interpolation between the k-points, spin-polarised): 36 s on 16 vCPUs (Intel Xeon).", "r²SCAN+U single point with independent-particle optics (22 atoms, 144 k-points, 1 k-point for the optics, 47 empty bands, spin-polarised): 29 s on 16 vCPUs (Intel Xeon).", "Together these used 29 vCPU-minutes."]}}